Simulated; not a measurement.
{"formula": "Y3PdAl3Si2", "space_group": "P-62m", "property": "optical response and colour of a metal", "method": {"name": "r²SCAN", "program": "dft", "known_error": "In our tests on 21 metals, its reflectance near 633 nm missed the measured one by 4 percentage points in the median, but by 19 to 28 in copper, TiN and AuAl₂, and in an earlier test by 38 in VN."}, "notes": ["The spectrum is that of independent particles, without local fields or spin–orbit coupling. The free electrons' damping isn't calculated, but taken as 0.1 eV. The transitions between bands are smeared by 0.1 eV, and their lifetimes, which would smooth peaks and dips, are left out.", "A reflectance is a flat surface's at normal incidence, and the colour is that of its mirror reflection in daylight. They and ε are means over polarisations. The film is free-standing and has that mean ε, and the sunlight is AM1.5G. The sphere is far smaller than the wavelength, and a value for a range is a mean over photon energy. The dip is the lowest clear local minimum from 390 to 750 nm, and its place is only rough.", "The lowest plasmon is taken as the first energy at which ε₁ rises through zero with an ε₂ under 2, or under 5 if that zero is sharp. The strongest peak of energy loss can lie far higher. Over 8 eV ε₁ often grazes zero, so the plasmon can be many eV wide, and another zero could have counted. Its energy hasn't been tested against measurement."], "values": {"unscreened_plasma_energy_of_free_electrons_eV": 3.12, "least_unscreened_plasma_energy_over_polarisations_eV": 2.69, "polarisation_of_plasmon_and_onset": "across c", "lowest_plasmon_eV": 15.14, "interband_onset_eV": null, "reflectance_percent": {"450 nm": 51, "550 nm": 50, "633 nm": 51, "650 nm": 50}, "permittivity_at_633_nm": {"ε1": 9.0, "ε2": 23}, "dip_in_reflectance": {"wavelength_nm": 500, "reflectance_percent": 48}, "interband_ε2": {"0.5 eV": 42, "0.75 eV": 14, "1 eV": 15, "1.25 eV": 20, "1.5 eV": 23, "2 eV": 24, "3 eV": 19, "5 eV": 8.5}, "colour_CIELAB": {"L*": 76, "a*": 4, "b*": 0, "C*": 4}, "sunlight_absorbed_by_an_opaque_piece_percent": 48, "daylight_through_a_10_nm_film_percent": 22, "width_of_hyperbolic_range_eV": 0.0, "absorption_of_a_small_sphere_in_water_um2_per_um3": {"400 to 700 nm": 11, "700 to 1350 nm": 4.3}, "mean_interband_ε2_from_800_to_2500_nm": 20}, "structure": {"cell": {"a": 6.884, "c": 4.252}, "sites": [["Y", "3f", 0.4174, 0, 0], ["Pd", "1a", 0, 0, 0], ["Al", "3g", 0.7632, 0, 0.5], ["Si", "2d", "1/3", "2/3", 0.5]], "relaxed_in": "r²SCAN", "starting_structure": "a calculated one from the Open Quantum Materials Database"}, "ground_state": {"method": "r²SCAN", "program": "dft", "energy_above_hull_meV_per_atom": 0, "magnetic_order": "none"}, "notes_on_the_results": {"notes": ["The free electrons' plasma energy is 3.12 eV (3.3 across c and 2.7 along c). The plasmon is given for light polarised across c, where the crystal conducts best. That polarisation's ε₁ first rises through zero at 0.89 eV, but with an ε₂ of 12 that is too damped to count as a plasmon. The lowest zero that is sharp, or has little loss, is the plasmon at 15.14 eV.", "Up to 8 eV, the mean ε₂ of the transitions between bands has a local peak of 25 at 1.6 eV. For light polarised across c, the ε₂ of the transitions between bands is already over 1 at 0.3 eV, the lowest energy that is looked at, so no onset is given. A clear window, in which it stays under 1 just above the plasmon, is looked for only where the plasmon lies under 5 eV.", "At 633 nm, depending on the polarisation, it reflects 50% across c and 55% along c, a contrast of 5 points.", "The absorption of a small sphere of it in water has no strong, clear peak between 0.5 and 5 eV, but rises to 63 μm² per μm³ by 5 eV. The sphere's plasmon needs ε₁ near −3.5 and a small ε₂.", "From 2.82 eV to 3.78 eV, ε₁ is negative for one polarisation and positive for another, and that is the widest of several such stretches. But to count as hyperbolic it has to be larger in size than ε₂ in both, and no such range is 0.05 eV wide. Within that stretch it comes nearest at 3.08 eV, where ε is −6.1 + 18i across c and 5.6 + 16i along c."]}, "run_times": {"this_property": ["r²SCAN single point with independent-particle optics (9 atoms, 490 k-points, 71 empty bands, k·p interpolation between the k-points): 8.7 min on 4 vCPUs (AMD EPYC)."]}}